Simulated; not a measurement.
{"formula": "Y3Co4Al12", "space_group": "P6_3/mmc", "property": "relaxed structure and formation energy", "method": {"name": "r²SCAN", "program": "dft", "known_error": "On alloys and other crystals with few anions or none in our tests, it missed measured formation enthalpies by 0.05 eV per atom and volumes by 1.5% on average. Its competing phases and elements may have used any of our builds. Put on one zero, their energies agreed within 0.13 meV per atom in nine of ten, but about one magnetic run in fifty ended in another state."}, "notes": ["A learned potential took the relaxation's first steps, and DFT finished it. No distortion of lower symmetry was looked for, except any that an order of spins or orbitals brings, so the crystal may be unstable against one.", "The hull is built from a list of measured and predicted phases of these elements, in the same method. Most of those were relaxed by a learned potential and then loosely by DFT, which in a few left the potential's cell as it was.", "In our tests the cohesive energies of 22 transition metals missed by 0.4 eV per atom on average, and a compound carries its elements' errors in proportion.", "The states at the Fermi level are averaged over about 0.1 eV.", "A label such as Co1 counts that element's sites, in the structure's order.", "The formation energy is relative to hcp Y (ferromagnetic in r²SCAN, unlike the real metal; the moments lower that metal by about 40 meV per Y atom), ferromagnetic fcc Co (lower in r²SCAN than its usual form) and fcc Al.", "Our list of phases has no other structure of this formula, so none was compared.", "r²SCAN puts the magnetic metals Cr, Fe and Co too low in energy beside many of their compounds, so one that has been made can seem unstable, most of all where that element is among its competing phases. In our tests, the formation energies of CoSb, Co₂P, Zr₂Co, HfCo₂, FeGe, FeSi and Cr₃Si lay about 0.1 to 0.2 eV per atom above measured ones, but those of Pt's alloys with Cr or Fe (CrPt₃, FePt, FePt₃ and Fe₃Pt) lay about as far below."], "structure": {"cell": {"a": 8.608, "c": 9.221}, "sites": [["Y", "6h", 0.1943, 0.3886, 0.25], ["Co", "2a", 0, 0, 0], ["Co", "6g", 0.5, 0, 0], ["Al", "2b", 0, 0, 0.25], ["Al", "4f", "1/3", "2/3", 0.0164], ["Al", "6h", 0.5599, 0.1198, 0.25], ["Al", "12k", 0.1629, 0.3258, 0.5748]], "relaxed_in": "r²SCAN", "before_relaxation": {"source": "a guess, made by putting other elements into another crystal's structure, and relaxing or resizing it with learned potentials", "space_group": "P6_3/mmc", "cell": {"a": 8.591, "c": 9.214}, "sites": [["Y", "6h", 0.1958, 0.3916, 0.25], ["Co", "2a", 0, 0, 0], ["Co", "6g", 0.5, 0, 0], ["Al", "2b", 0, 0, 0.25], ["Al", "4f", "1/3", "2/3", 0.0125], ["Al", "6h", 0.5602, 0.1204, 0.25], ["Al", "12k", 0.1621, 0.3242, 0.5763]]}}, "values": {"formation_energy_eV_per_atom": -0.545, "energy_above_hull_meV_per_atom": 0, "cohesive_energy_eV_per_atom": 4.46, "band_gap_eV": 0.0, "states_at_fermi_level_per_eV_per_atom": 0.28, "unenhanced_sommerfeld_coefficient_mJ_per_K2_per_mol_of_atoms": 0.65, "density_g_per_cm3": 4.64, "volume_Å3_per_atom": 15.57, "magnetic_order": "none", "dimensions_of_bonding": 3, "is_polar": false, "nearest_neighbours_Å": {"Co–Al": 2.31, "Y–Al": 2.9}, "neighbours": {"Y": "11 Al at 2.90 to 3.14 Å, 4 Co at 3.26 Å and 2 Y at 3.59 Å", "Co1": "8 Al (2 at 2.31 and 6 at 2.52 Å) [cube]", "Co2": "8 Al (2 at 2.47, 2 at 2.49 and 4 at 2.61 Å) and 4 Y at 3.26 Å [icosahedron]", "Al1": "2 Co at 2.31 Å (180° apart), 3 Y at 2.90 Å and 6 Al at 2.92 Å", "Al2": "3 Co at 2.49 Å, 6 Al (3 at 2.68 and 3 at 2.93 Å) and 3 Y at 2.99 Å [icosahedron]", "Al3": "2 Co at 2.47 Å (138° apart), 8 Al (4 at 2.75, 2 at 2.76 and 2 at 2.93 Å) and 2 Y at 2.95 Å [icosahedron]", "Al4": "3 Co (1 at 2.52 and 2 at 2.61 Å), 7 Al at 2.68 to 3.23 Å and 3 Y (1 at 3.03 and 2 at 3.14 Å)"}, "lowest_mixture_of_other_formulas": [{"formula": "Y2Co3Al9", "space_group": "Cmcm", "share_of_atoms": 0.737, "formation_energy_eV_per_atom": -0.534, "structure_is_from": "the Materials Project"}, {"formula": "YAl2", "space_group": "Fd-3m", "share_of_atoms": 0.158, "formation_energy_eV_per_atom": -0.581, "structure_is_from": "the Materials Project"}, {"formula": "CoAl", "space_group": "Pm-3m", "share_of_atoms": 0.105, "formation_energy_eV_per_atom": -0.537, "structure_is_from": "the Materials Project"}], "energy_above_that_mixture_meV_per_atom": -3}, "notes_on_the_results": {"notes": ["The relaxed crystal is itself among the listed phases, one built by analogy with a form of Tb₃Ru₄Al₁₂.", "No lower state came from starting with parallel or opposed spins."]}, "run_times": {"relaxation_and_ground_state": ["The learned potential PET-OMat, first guess at the structure, which DFT may not use (38 atoms): 11 s on 4 vCPUs (AMD EPYC).", "r²SCAN single point, 2 runs (38 atoms): 33 s (4×4×4 k-mesh, light settings) and 58 s (3×3×3 k-mesh, spin-polarised) on 4 vCPUs (Intel Xeon).", "r²SCAN single point, 9 runs: from 11 s (38 atoms, 4×4×4 k-mesh, spin-polarised, light settings) to 4.7 min (76 atoms, 32 k-points, spin-polarised, light settings) on 16 vCPUs, summing to 11 min.", "r²SCAN relaxation (38 atoms, 100 k-points, 5 steps): 35 s on 16 vCPUs (Intel Xeon).", "r²SCAN single point with band energies (38 atoms, 5×5×5 k-mesh, bands at 58 k-points): 37 s on 16 vCPUs (Intel Xeon).", "Together these used 3.5 vCPU-hours."]}}